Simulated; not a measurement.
{"formula": "IrNb4Se10", "space_group": "P-1", "property": "electric field gradients and quadrupole couplings", "method": {"name": "r²SCAN+rVV10", "program": "dft", "known_error": "These runs use's own PAW data, which differ from the ground state's."}, "notes": ["The gradients are for atoms at rest. Vzz is the tensor's principal value of largest size. A coupling is the size of eQVzz/h, for the isotope's tabulated quadrupole moment Q (Stone, IAEA, INDC(NDS)-0833, 2021). A site's number counts its element's sites in the structure's order.", "Spin–orbit coupling is left out, which can move the gradients at and beside Ir. In our tests it moved some heavy elements' by next to nothing, and Bi's in Bi₂Se₃ by over half."], "caution": "Some of these results are doubtful; see the notes after them.", "structure": {"cell": {"a": 6.052, "b": 7.242, "c": 8.811, "alpha": 69.82, "beta": 69.91, "gamma": 88.4}, "sites": [["Ir", "1a", 0, 0, 0], ["Nb", "2i", 0.2407, 0.4056, 0.5934], ["Nb", "2i", 0.3281, 0.8034, 0.2046], ["Se", "2i", 0.0612, 0.7502, 0.5073], ["Se", "2i", 0.0979, 0.6455, 0.0916], ["Se", "2i", 0.2802, 0.1594, 0.0866], ["Se", "2i", 0.3299, 0.0524, 0.7145], ["Se", "2i", 0.4891, 0.5523, 0.7125]], "relaxed_in": "r²SCAN+rVV10", "starting_structure": "a calculated one from the Materials Project"}, "values": {"sites": {"Ir": {"Vzz_1e21_V_per_m2": -12.5, "asymmetry": 0.82, "Vzz_axis": "towards a neighbouring Se", "isotope": "191Ir", "quadrupole_coupling_size_MHz": 247, "highest_NQR_line_MHz": 137}, "Nb1": {"Vzz_1e21_V_per_m2": 7.37, "asymmetry": 0.7, "isotope": "93Nb", "quadrupole_coupling_size_MHz": 57.0, "highest_NQR_line_MHz": 9.11}, "Nb2": {"Vzz_1e21_V_per_m2": -8.1, "asymmetry": 0.22, "isotope": "93Nb", "quadrupole_coupling_size_MHz": 62.6, "highest_NQR_line_MHz": 10.4}, "Se1": {"Vzz_1e21_V_per_m2": 7.07, "asymmetry": 0.66}, "Se2": {"Vzz_1e21_V_per_m2": 23.5, "asymmetry": 0.73}, "Se3": {"Vzz_1e21_V_per_m2": 21.0, "asymmetry": 0.45}, "Se4": {"Vzz_1e21_V_per_m2": -15.6, "asymmetry": 0.99}, "Se5": {"Vzz_1e21_V_per_m2": -11.1, "asymmetry": 0.86}}}, "ground_state": {"method": "r²SCAN+rVV10", "program": "dft", "energy_above_hull_meV_per_atom": 70, "magnetic_order": "none", "kind_of_order_is_decided_in_this_method": false}, "notes_on_the_results": {"notes": ["By Löwdin's projections in the DFT code, Ir's d orbitals hold 7.90 electrons, and dxy + dx²−y² − (dxz + dyz)/2 − dz² is −0.14, with z along the axis of Vzz. These counts move charge from anions to cations, so they compare only between sites with like neighbours, and to about 0.03 electron. A positive imbalance makes Vzz more positive, but uneven p orbitals, which aren't counted, often outweigh it.", "The gradient at Ir is less sure than the known error says.", "At Nb1, Nb2, Se1, Se2, Se3, Se4 and Se5, a coarser mesh of k-points may change the gradient by up to a quarter, or by 0.04 × 10²¹ V/m² where it is small.", "Where the asymmetry is near 1, Vzz's sign and axis say little.", "The remaining notes are on the crystal's structure and ground state.", "The magnetic order is undecided, since the lowest states are too close to rank with confidence."]}, "run_times": {"this_property": ["r²SCAN+rVV10 single point with electric field gradients (15 atoms, 630 k-points): 1.9 min on 16 vCPUs (Intel Xeon).", "r²SCAN+rVV10 single point with electric field gradients on a coarser k-mesh as a check (15 atoms, 288 k-points): 1.7 min on 16 vCPUs (Intel Xeon).", "r²SCAN+rVV10 single point (15 atoms, 288 k-points): 74 s on 16 vCPUs (Intel Xeon).", "Together these used 78 vCPU-minutes."]}}